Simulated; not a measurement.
{"formula": "Li2Ce2O2TeSe", "space_group": "P4mm", "property": "refractive index and optical absorption", "method": {"name": "r²SCAN by independent particles, moved to HSE06's gap, without excitons, local fields, phonons or spin–orbit coupling", "program": "dft", "known_error": "We have no test on magnets, and in our tests on 54 other crystals with direct gaps over 1.2 eV, it missed the refractive index measured below the gap by 3% on average."}, "notes": ["Spin–orbit coupling, which is left out, splits a partly filled f shell, and may change the gap and this spectrum markedly.", "The onsets share the error of HSE06's gap. We have no test on such magnets, and in our tests on 44 magnetic insulators of 3d metals HSE06 missed the measured gap by 0.7 eV on average.", "The remaining notes are on the crystal's structure and ground state.", "r²SCAN leaves the 4f electron of trivalent Ce at the Fermi level, which can make an insulator a metal. A partly filled 4f shell has several states in r²SCAN, and a calculation can end in one that is up to 0.1 eV per atom above the lowest.", "Beside the open 4f shell of trivalent Ce, Eu or Yb, the gap in r²SCAN usually opens at the 4f levels, and was 4 to 8 times too narrow in our tests on five oxides.", "r²SCAN can choose the wrong magnetic order, or give one to a crystal that really has none."], "caution": "Some of these results are doubtful; see the notes after them.", "values": {"refractive_index_at_long_wavelengths": 2.18, "electronic_permittivity": 4.76, "refractive_index_at_589_nm": 2.26, "refractive_index_at_589_nm_by_polarisation": {"across c": 2.28, "along c": 2.23}, "birefringence_at_long_wavelengths": 0.057, "birefringence_at_589_nm": 0.061, "abbe_number": null, "onset_of_direct_absorption_at_1_per_μm_eV": 2.84, "onset_above_band_gap_eV": 0.15, "onset_of_direct_absorption_at_10_per_μm_eV": 5.23, "direct_absorption_at_589_nm_per_μm": 0, "efficiency_of_an_ideal_solar_cell_0.5_μm_thick_by_direct_absorption_percent": 6.5}, "structure": {"cell": {"a": 4.121, "c": 9.349}, "sites": [["Li", "2c", 0.5, 0, 0], ["Ce", "1a", 0, 0, 0.3532], ["Ce", "1b", 0.5, 0.5, 0.6031], ["O", "2c", 0.5, 0, 0.4774], ["Te", "1a", 0, 0, 0.8078], ["Se", "1b", 0.5, 0.5, 0.1633]], "relaxed_in": "r²SCAN", "starting_structure": "a calculated one from the Open Quantum Materials Database"}, "ground_state": {"method": "r²SCAN", "program": "dft", "energy_above_hull_meV_per_atom": 11, "magnetic_order": "ferromagnetic", "kind_of_order_is_decided_in_this_method": false}, "notes_on_the_results": {"notes": ["Every transition is moved up by 2.13 eV, which makes the least direct gap 2.69 eV, as in HSE06. That is also its band gap.", "The transition across r²SCAN's least direct gap, at Z, is forbidden or nearly so: its Kane energy 2|p|²/m is under 0.01 eV. The first transition at that point whose mean Kane energy is 1 eV or more lies 2.35 eV higher.", "Some polarisation reaches 1 per μm at 2.81 eV, and at 2.93 eV all of them do, a spread of 0.12 eV.", "Up to 10 eV, the mean ε₂, smoothed by 0.1 eV, has peaks of 0.97 at 3.1 eV, 0.84 at 4.7 eV, 7.5 at 6.6 eV and 8.5 at 8.7 eV.", "The mean index rises by 0.0790 from 656 to 486 nm, for an Abbe number of 16.0, which doesn't count, since the crystal absorbs at or near those wavelengths.", "Sunlight (AM1.5G) offers 4.1 mA/cm² above the band gap of 2.69 eV, of which a film 500 nm thick on a mirror, with no reflection at its front, absorbs 3.0. With only the radiative loss of a perfect absorber with that gap, a film's efficiency would be 6.5%. That is as uncertain as the absorption near the edge.", "The shift exceeds the gap that it corrects, so the strength of the absorption near the edge is uncertain. Where that absorption is strong, the index is uncertain too, even at long wavelengths. In a magnet one shift for all transitions is crude, and those within an ion's own shell, which colour many such crystals, are missing. Its magnetic order, with its orbitals, has less symmetry than the given structure, and so adds to any difference between polarisations. Domains, or warmth, would average that part out. If p, d or f levels of Te form a band edge, spin–orbit coupling mixes them, which can brighten a weak or forbidden transition, though not one that parity forbids, and can shrink the spread between polarisations. r²SCAN misplaces the f levels of Ce, so the transitions from or to them are unreliable.", "The order of its spins splits polarisations that the given structure makes alike, so the spread of the onsets is unsure, and the birefringence may owe something to that order.", "The remaining notes are on the crystal's structure and ground state.", "The magnetic order is undecided, since an order that lay near or below parallel spins in rougher runs has no final run on this structure.", "A distortion to a lower symmetry shifts atoms by up to 0.03 Å, which is averaged out in the structure that is given."]}, "run_times": {"this_property": ["HSE06 single point with band energies, 2 runs (8 atoms, 50 k-points, bands at 7 k-points, spin-polarised): 5.4 to 13 min each on 16 vCPUs.", "PBEsol+U single point, 2 runs (8 atoms, 18 k-points, spin-polarised): 18 s to 3.6 min each on 4 vCPUs (Intel Xeon).", "PBEsol+U search for the lowest filling of the orbitals (8 atoms, 18 k-points, spin-polarised, light settings): 48 s on 4 vCPUs (Intel Xeon).", "r²SCAN single point with independent-particle optics, 2 runs (8 atoms, 252 k-points, spin-polarised): 4.0 min (1 k-point for the optics, 36 empty bands) and 4.5 min (56 empty bands, k·p interpolation between the k-points) on 16 vCPUs.", "Together these used 7.5 vCPU-hours."]}}